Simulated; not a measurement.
{"step": "Si3H8* → SiH3SiHSiH3* + H*", "covered_by": "Si*, 25 in the cell, or 15.8 a nm²", "face": "PtSi(011)", "about": "Part of a network of reactions for the thermal atomic layer deposition of PtSi on itself. The slab was cut from the crystal at rev-vdW-DF2's lattice (a = 5.657, b = 3.626, c = 5.967 Å), and is 8.2 Å thick, with its lowest 50% of atoms held and Si outermost. In rev-vdW-DF2 it had the lowest surface energy of 37 endings of 9 low-index faces that aren't polar, each in its smallest cell, at chemical potentials midway between those of the film's equilibria with its two neighbouring solids. In rev-vdW-DF2's tests of this slab with Cl, CO and an adatom, a finer k-mesh than the energies' moved an energy of adsorption by up to 0.02 eV (1.4%), and more held layers by 0.11 eV (9.7%), where the percentages are of those energies' mean size.", "method": "Plane-wave PAW DFT in our DFT code. rev-vdW-DF2 made the structures and vibrations, from starts that learned potentials proposed, and r²SCAN+rVV10, optB88-vdW and RPBE are single points on those structures. optB88-vdW is close kin to rev-vdW-DF2, so their agreement shows little. RPBE has no dispersion, so it binds large fragments too weakly, to the slab and to each other. A star marks what is adsorbed. Energies are electronic, with no zero-point energy unless they say so. PET-MAD ran with D3 dispersion. The slab is Pt48Si48, with its lowest 48 atoms held, in a cell of 1.58 nm² by 30 Å, with a dipole correction. Its k-mesh is 2×2 shifted for structures and 2×2 shifted for energies, which are extrapolated from a Gaussian smearing of 0.2 eV. Each energy had a search for lower electronic states. rev-vdW-DF2's also tested for a magnet, and the other methods have spin only where it found one. In a bond or a structure the slab's atoms are marked (s) and the layer's (l), and z is from the slab's highest atom under the layer alone. Atoms count as bonded within 1.22 times the sum of their covalent radii plus 0.1 Å, and hollows of different stacking aren't told apart. Wavenumbers are with the slab held still, so by the reduced mass the stretch of a bond to one of its atoms is too low, by up to about half where that atom is much the lighter. The layer is held still too, so the stretch of a heavy atom's bond to one of its light atoms can be several times too low. The layer serves as the surface. Its atoms stay near their places in the lowest arrangement found in which all touch the slab, and none of the slab's moves by over about 1.8 Å. Each energy is taken against that layer alone. Whatever the equation names is added to the whole layer. Whether such a layer would form, or last at a process's temperature, isn't tested here. Each reactant and product is at its lowest found, in a cell of its own with the whole layer. But Si3H8* was sought by landing the free molecule, so a lower form may lie behind a barrier. A path may pass through such a form, and the values still count from the given one.", "the_layer_alone_in_rev-vdW-DF2": {"copies_by_their_bonds": {"Si to 1 Pt and 1 Si": 13, "Si to 1 Si": 7, "Si to 1 Pt and 2 Si": 2, "Si to 2 Pt and 1 Si": 2, "no bond to the slab": 1}, "contacts_of_bonding_length_between_copies": {"Si–Si": 39}, "it_rebuilds_the_face": "It moves atoms of the slab by up to about 0.8 Å."}, "search": "The learned potential PET-MAD began 18 scans and 40 guesses with the bonds half made, and refined the lowest. DFT tried 3 of its lowest paths, and a lower one may exist. Moves between sites are taken to be faster than the step.", "known_errors": ["Against 15 barriers of small molecules on Ru, Rh, Ir and NiAl, derived from measurements (three are those of functionals that match molecular beams, one of them RPBE), the mean absolute error was 0.41 eV (46% of the mean size) in rev-vdW-DF2, 0.50 (55%) in r²SCAN+rVV10, 0.35 (39%) in optB88-vdW and 0.16 (18%) in RPBE. On average rev-vdW-DF2 put the 7 from the gas 0.56 eV (77%) too low, the 5 splittings on the surface 0.29 eV (31%) too low and the 3 recombinations 0.28 eV (22%) too high. In rev-vdW-DF2, 29 differences between them of over 0.2 eV (0.87 on average) were 58% off, and 86% had the right sign. So rev-vdW-DF2 missed our pass mark (0.2 eV and 25%, with differences under 50% off and 85% right in sign). RPBE met it. Trends between faces are barely tested. No measured case had a halogen, a precursor or a large ligand, or was on Mo or a silicide.", "That check is of clean faces. Among spectators only two values were checked, water's binding among O on Ru and CO's barrier to burning among O on Rh (with 0.44 of a layer, against the measured 0.5), and the mean absolute error was 0.18 eV (20% of the mean size) in rev-vdW-DF2, 0.33 (37%) in r²SCAN+rVV10, 0.18 (21%) in optB88-vdW and 0.27 (30%) in RPBE. These are too few for a pass.", "A lower arrangement may exist. A fragment that is no step's reactant has seldom had such a start.", "Of 161 random states and tops on covered faces, a search twice as long from another seed found one lower by over 0.1 eV for 29 (18%), by 1.12 eV at most, and only a higher one for 25. It found one for 1 of the 2 that had none.", "In 14 random cases with no spin in the narrower cells, VASP's r²SCAN+rVV10 gave the saddles' heights over their two ends within 0.008 eV of this program's on average (1.0% of their mean size), and 0.04 eV at worst."], "outcome": "The top is a saddle that was converged on DFT's forces, with a negative curvature along its mode. DFT relaxations from its two sides gave the structures before and after it. Those could stop at 0.05 eV/Å, so either may be a shelf and no true minimum.", "top_above_the_reactants_eV": {"covered": {"rev-vdW-DF2": 0.58, "r²SCAN+rVV10": 0.6, "optB88-vdW": 0.62, "RPBE": 0.69, "range": "0.11 eV, 18% of their mean size (0.04 eV without RPBE)"}, "clean": {"rev-vdW-DF2": 0.15, "r²SCAN+rVV10": 0.09, "optB88-vdW": 0.21, "RPBE": 0.19}}, "top_above_the_free_molecule_eV": {"covered": {"rev-vdW-DF2": 0.02, "r²SCAN+rVV10": 0.07, "optB88-vdW": -0.04, "RPBE": 1.01, "range": "1.05 eV, 368% of their mean size (0.11 eV without RPBE)", "signs": "differ"}, "clean": {"rev-vdW-DF2": -0.33, "r²SCAN+rVV10": -0.43, "optB88-vdW": -0.38, "RPBE": 0.48}}, "top_above_the_products_eV": {"covered": {"rev-vdW-DF2": 1.94, "r²SCAN+rVV10": 1.94, "optB88-vdW": 2.22, "RPBE": 1.9, "range": "0.32 eV, 16% of their mean size (0.28 eV without RPBE)"}, "clean": {"rev-vdW-DF2": 1.62, "r²SCAN+rVV10": 1.86, "optB88-vdW": 1.64, "RPBE": 1.63}}, "reaction_energy_eV": {"covered": {"rev-vdW-DF2": -1.37, "r²SCAN+rVV10": -1.34, "optB88-vdW": -1.59, "RPBE": -1.22, "range": "0.37 eV, 27% of their mean size (0.25 eV without RPBE)", "signs": "agree"}, "clean": {"rev-vdW-DF2": -1.47, "r²SCAN+rVV10": -1.77, "optB88-vdW": -1.42, "RPBE": -1.44}}, "rise_of_the_top_from_the_clean_face_eV": {"rev-vdW-DF2": 0.35, "r²SCAN+rVV10": 0.49, "optB88-vdW": 0.34, "RPBE": 0.52, "range": "0.18 eV, 42% of their mean size (0.15 eV without RPBE)", "signs": "agree"}, "rates": {"about": "By transition-state theory, at kT/h over the highest in free energy of the top and the two sides, with no tunnelling, diffusion or count of equivalent paths. Where two fragments meet, a constant is per site, and is to be multiplied by both coverages. The adsorbate's atoms vibrate harmonically on a rigid slab, with imaginary modes and those under 50 cm⁻¹ raised to that, which understates the entropy of what is loosely bound. They leave out the layer's own vibrations and the entropy of its arrangements.", "°C": [200, 300, 400], "forward": {"rev-vdW-DF2_zero_point_change_to_the_top_eV": -0.07, "rev-vdW-DF2_prefactor_over_the_top_at_300_°C_per_s": "4.4e+11", "log10_rate_constant_per_s": {"rev-vdW-DF2": [6.2, 7.2, 7.9], "r²SCAN+rVV10": [6.0, 7.0, 7.7], "optB88-vdW": [5.8, 6.8, 7.5], "RPBE": [5.1, 6.2, 7.0], "range": [1.1, 1.0, 0.9], "range_without_RPBE": [0.4, 0.4, 0.4]}}, "backward": {"rev-vdW-DF2_zero_point_change_to_the_top_eV": -0.07, "rev-vdW-DF2_prefactor_over_the_top_at_300_°C_per_s": "1.9e+12", "log10_rate_constant_per_s": {"rev-vdW-DF2": [-7.7, -4.2, -1.7], "r²SCAN+rVV10": [-7.7, -4.2, -1.7], "optB88-vdW": [-10.6, -6.6, -3.7], "RPBE": [-7.3, -3.8, -1.4], "range": [3.3, 2.8, 2.3], "range_without_RPBE": [2.9, 2.4, 2.0]}}, "from_the_gas": {"about": "Of an ideal gas that is trapped at every collision, and then either leaves or takes this step, on 15 sites a nm².", "collisions_per_site_and_s_at_10_Pa": [8400.0, 7600.0, 7000.0], "log10_chance_per_collision": {"rev-vdW-DF2": [-4.7, -4.6, -4.5], "r²SCAN+rVV10": [-5.2, -5.0, -4.9], "optB88-vdW": [-4.1, -4.1, -4.1], "RPBE": [-15.2, -13.3, -11.9], "range": [11.1, 9.2, 7.8], "range_without_RPBE": [1.1, 0.9, 0.8]}}}, "in_rev-vdW-DF2": {"apart": {"Si3H8*": "no bond to the slab", "H*": "H to 1 Si", "SiH3SiHSiH3*": "Si to 1 Si"}, "along_the_path": {"before": {"eV_against_the_top_on_the_structures_mesh": -0.42, "parting_Si5–H7_Å": 1.5, "bonded": "no bond to the slab"}, "top": {"eV_against_the_top_on_the_structures_mesh": 0.0, "parting_Si5–H7_Å": 1.74, "bonded": "Si to 1 Si; H to 1 Si"}, "after": {"eV_against_the_top_on_the_structures_mesh": -1.28, "parting_Si5–H7_Å": 3.67, "bonded": "Si to 1 Si; H to 1 Si"}}, "at_the_top": {"bonds_to_the_slab_Å": {"Si5–Si(l)": [2.87], "H7–Si(l)": [1.71]}, "own_bonds_Å": {"Si1–H2": 1.49, "Si1–H3": 1.5, "Si1–H4": 1.49, "Si1–Si5": 2.35, "Si5–H6": 1.51, "Si5–H7": 1.74, "Si5–Si8": 2.35, "Si8–H9": 1.5, "Si8–H10": 1.5, "Si8–H11": 1.5}, "bader_charge_e": -0.29, "bader_charges_e": {"Si1": 2.0, "Si5": 0.83, "Si8": 1.95}, "work_function_eV": {"the_layer_alone": 4.58, "with_it": 4.58}, "wavenumbers_cm-1": "146i 37 43 77 88 97 150 159 182 363 374 421 434 472 522 525 570 636 686 823 836 892 899 905 911 1255 2024 2117 2120 2129 2137 2143 2160", "structure_Å": "Si1 0.00 0.00 5.51; H2 0.45 -1.16 4.68; H3 -0.19 -0.46 6.92; H4 1.04 1.07 5.49; Si5 -2.07 0.84 4.77; H6 -2.36 1.99 5.71; H7 -2.01 2.07 3.55; Si8 -3.80 -0.70 5.19; H9 -4.92 -0.56 4.20; H10 -4.37 -0.52 6.56; H11 -3.25 -2.09 5.06; Si(l) -1.90 -0.59 2.29; Si(l) -2.00 3.19 2.26"}}, "notes": ["Si3H8* is taken as it lands from the gas, with no full bond from its Si to the slab. A form with one may be much lower, and may be the one in which it lands on another face.", "In RPBE the reactant lies above the free molecule at this structure, so barriers and rates from that state mean little there."], "doubts": ["Some of these results are doubtful; see the notes after them."], "notes_on_the_results": {"doubts": ["H* moves distant atoms of the slab or the layer by up to 0.87 Å, so its energy may include a change of the face itself.", "In rev-vdW-DF2 1 of 5 starts of H* didn't stay as they were. The lowest of those moved an atom of the surface by 1.7 Å, 0.22 eV below the given state, which may be short-lived.", "SiH3SiHSiH3* moves distant atoms of the slab or the layer by up to 0.87 Å, so its energy may include a change of the face itself.", "The top moves distant atoms of the slab or the layer by up to 0.61 Å, so its energy may include a change of the face itself."]}, "run_times": ["a search for a fragment's layers with the learned potential PET-MAD (124 atoms): 2,722 s on 16 vCPUs (AMD EPYC).", "anneals by molecular dynamics, and relaxations with a learned potential, and not DFT (121 atoms): 119 s on one shared H100.", "relaxations with a learned potential, and not DFT (121 atoms): 1 s on one shared H100.", "rev-vdW-DF2 relaxation of a slab in our DFT code, 5 runs (121 atoms): 138 to 231 s each on 16 vCPUs (AMD EPYC, Intel Xeon).", "rev-vdW-DF2 single point on a slab in our DFT code, with a search for lower electronic states, 4 runs (121 to 132 atoms): 53 to 937 s each on 16 vCPUs (AMD EPYC, Intel Xeon).", "a search for a fragment's poses with the learned potential PET-MAD (132 atoms): 710 s on 16 vCPUs (AMD EPYC).", "a search for a step's saddles with the learned potential PET-MAD (132 atoms): 1,868 s on 16 vCPUs (Intel Xeon).", "rev-vdW-DF2 search for a saddle and its ends in our DFT code, with the learned potential PET-MAD choosing the steps (132 atoms): 3,496 s on 16 vCPUs (Intel Xeon).", "r²SCAN+rVV10 single point on a slab in our DFT code, with a search for lower electronic states, 2 runs (121 to 132 atoms): 300 to 326 s each on 16 vCPUs (AMD EPYC, Intel Xeon).", "optB88-vdW single point on a slab in our DFT code, with a search for lower electronic states, 2 runs (121 to 132 atoms): 74 to 138 s each on 16 vCPUs (Intel Xeon).", "RPBE single point on a slab in our DFT code, with a search for lower electronic states, 2 runs (121 to 132 atoms): 65 to 114 s each on 16 vCPUs (AMD EPYC, Intel Xeon).", "rev-vdW-DF2 force constants of an adsorbate by finite differences in our DFT code, 2 runs (132 atoms): 969 to 1,156 s each on 16 vCPUs (Intel Xeon)."]}